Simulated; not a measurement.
{"formula": "Ba4ZrTi3O12", "space_group": "R-3m", "property": "shifts of the vibrations at Γ with pressure", "method": {"name": "harmonic modes at Γ, from force constants by perturbation theory in r²SCAN, in cells with 2% less and more volume, with the shape and atoms relaxed", "program": "The DFT code, with our own scripts for the modes and their slopes", "known_error": "In our tests on 14 insulators without moments, half of 62 measured slopes, all under 10 cm⁻¹ per GPa, were met within 0.4, and nine in ten within 1.1."}, "notes": ["A Grüneisen parameter is −d ln ν/d ln V, and a slope is that times the frequency over the bulk modulus, both at zero pressure and 0 K.", "A line whose frequency is imaginary or zero is given no shift.", "In our tests, two codes' Grüneisen parameters differed by up to 0.15 for lines above 170 cm⁻¹, and mostly by up to 0.4 for those from 90 to 150, and none under 90 was compared. For a line near 90 cm⁻¹ that pressure softens fast, they were −5.9 and −4.4.", "Polar modes are taken at their transverse frequencies.", "A negative frequency is an imaginary one.", "The remaining notes are on the crystal's structure and ground state.", "The gap in r²SCAN is typically 20 to 30% too narrow, by our tests."], "caution": "Some of these results are doubtful; see the notes after them.", "values": {"highest_mode_slope_cm-1_per_GPa": 8.5, "highest_mode_gruneisen_parameter": 1.4, "least_gruneisen_parameter_of_modes_from_50_cm-1": -2.7, "modes": [{"frequency_cm-1": -22, "symmetry": "Eu", "allowed_in": "infrared", "gruneisen_parameter": null, "slope_cm-1_per_GPa": null, "kinetic_energy_and_motion": "Ti 46%, Ba 30%"}, {"frequency_cm-1": 65, "symmetry": "Eg", "allowed_in": "Raman", "gruneisen_parameter": -2.7, "slope_cm-1_per_GPa": -1.3, "kinetic_energy_and_motion": "O 66%, Ba 27%"}, {"frequency_cm-1": 84, "symmetry": "A2u", "allowed_in": "infrared", "gruneisen_parameter": 4.0, "slope_cm-1_per_GPa": 2.5, "kinetic_energy_and_motion": "Ba 69%"}, {"frequency_cm-1": 87, "symmetry": "A1g", "allowed_in": "Raman", "gruneisen_parameter": 2.9, "slope_cm-1_per_GPa": 1.8, "kinetic_energy_and_motion": "Ba 99%"}, {"frequency_cm-1": 87, "symmetry": "A2g", "allowed_in": "neither Raman nor infrared", "gruneisen_parameter": 2.7, "slope_cm-1_per_GPa": 1.7, "kinetic_energy_and_motion": "O 100%"}, {"frequency_cm-1": 90, "symmetry": "A1g", "allowed_in": "Raman", "gruneisen_parameter": 2.6, "slope_cm-1_per_GPa": 1.7, "kinetic_energy_and_motion": "Ba 98%"}, {"frequency_cm-1": 102, "symmetry": "Eg", "allowed_in": "Raman", "gruneisen_parameter": 2.3, "slope_cm-1_per_GPa": 1.7, "kinetic_energy_and_motion": "Ba 79%, O 21%"}, {"frequency_cm-1": 103, "symmetry": "Eu", "allowed_in": "infrared", "gruneisen_parameter": 5.5, "slope_cm-1_per_GPa": 4.1, "kinetic_energy_and_motion": "Ba 46%, O 44%"}, {"frequency_cm-1": 105, "symmetry": "A2u", "allowed_in": "infrared", "gruneisen_parameter": 2.6, "slope_cm-1_per_GPa": 2.0, "kinetic_energy_and_motion": "Ba 71%, O 18%"}, {"frequency_cm-1": 113, "symmetry": "Eg", "allowed_in": "Raman", "gruneisen_parameter": 2.5, "slope_cm-1_per_GPa": 2.1, "kinetic_energy_and_motion": "Ba 90%"}, {"frequency_cm-1": 132, "symmetry": "Eu", "allowed_in": "infrared", "gruneisen_parameter": 2.6, "slope_cm-1_per_GPa": 2.5, "kinetic_energy_and_motion": "Ba 58%, O 18%"}, {"frequency_cm-1": 146, "symmetry": "A1u", "allowed_in": "neither Raman nor infrared", "gruneisen_parameter": 2.3, "slope_cm-1_per_GPa": 2.4, "kinetic_energy_and_motion": "O 100%"}, {"frequency_cm-1": 155, "symmetry": "A2u", "allowed_in": "infrared", "gruneisen_parameter": 5.6, "slope_cm-1_per_GPa": 6.4, "kinetic_energy_and_motion": "O 49%, Ti 27%, Zr 24%; stretches Ti–O"}, {"frequency_cm-1": 164, "symmetry": "Eu", "allowed_in": "infrared", "gruneisen_parameter": 0.9, "slope_cm-1_per_GPa": 1.1, "kinetic_energy_and_motion": "O 82%"}, {"frequency_cm-1": 176, "symmetry": "A2g", "allowed_in": "neither Raman nor infrared", "gruneisen_parameter": 0.76, "slope_cm-1_per_GPa": 1.0, "kinetic_energy_and_motion": "O 100%"}, {"frequency_cm-1": 212, "symmetry": "A1u", "allowed_in": "neither Raman nor infrared", "gruneisen_parameter": 0.18, "slope_cm-1_per_GPa": 0.3, "kinetic_energy_and_motion": "O 100%"}, {"frequency_cm-1": 227, "symmetry": "Eg", "allowed_in": "Raman", "gruneisen_parameter": 1.89, "slope_cm-1_per_GPa": 3.1, "kinetic_energy_and_motion": "O 99%"}, {"frequency_cm-1": 261, "symmetry": "Eu", "allowed_in": "infrared", "gruneisen_parameter": 1.91, "slope_cm-1_per_GPa": 3.6, "kinetic_energy_and_motion": "Zr 59%, O 22%, Ti 19%"}, {"frequency_cm-1": 263, "symmetry": "A2u", "allowed_in": "infrared", "gruneisen_parameter": 1.01, "slope_cm-1_per_GPa": 1.9, "kinetic_energy_and_motion": "Zr 42%, Ti 35%, O 22%"}, {"frequency_cm-1": 271, "symmetry": "Eg", "allowed_in": "Raman", "gruneisen_parameter": 2.03, "slope_cm-1_per_GPa": 4.0, "kinetic_energy_and_motion": "Ti 70%, O 28%; stretches Ti–O"}, {"frequency_cm-1": 279, "symmetry": "Eu", "allowed_in": "infrared", "gruneisen_parameter": 0.46, "slope_cm-1_per_GPa": 0.9, "kinetic_energy_and_motion": "O 94%"}, {"frequency_cm-1": 301, "symmetry": "A1g", "allowed_in": "Raman", "gruneisen_parameter": 1.15, "slope_cm-1_per_GPa": 2.5, "kinetic_energy_and_motion": "O 50%, Ti 49%"}, {"frequency_cm-1": 358, "symmetry": "Eg", "allowed_in": "Raman", "gruneisen_parameter": 0.39, "slope_cm-1_per_GPa": 1.0, "kinetic_energy_and_motion": "O 98%"}, {"frequency_cm-1": 381, "symmetry": "Eu", "allowed_in": "infrared", "gruneisen_parameter": 1.02, "slope_cm-1_per_GPa": 2.8, "kinetic_energy_and_motion": "O 86%"}, {"frequency_cm-1": 404, "symmetry": "A1g", "allowed_in": "Raman", "gruneisen_parameter": 0.22, "slope_cm-1_per_GPa": 0.7, "kinetic_energy_and_motion": "O 72%, Ti 27%"}, {"frequency_cm-1": 416, "symmetry": "Eu", "allowed_in": "infrared", "gruneisen_parameter": 0.45, "slope_cm-1_per_GPa": 1.4, "kinetic_energy_and_motion": "O 61%, Ti 34%"}, {"frequency_cm-1": 421, "symmetry": "A2u", "allowed_in": "infrared", "gruneisen_parameter": 1.19, "slope_cm-1_per_GPa": 3.6, "kinetic_energy_and_motion": "O 71%, Ti 15%; stretches Ti–O"}, {"frequency_cm-1": 425, "symmetry": "Eg", "allowed_in": "Raman", "gruneisen_parameter": 0.61, "slope_cm-1_per_GPa": 1.9, "kinetic_energy_and_motion": "O 85%, Ti 15%"}, {"frequency_cm-1": 480, "symmetry": "Eu", "allowed_in": "infrared", "gruneisen_parameter": 1.06, "slope_cm-1_per_GPa": 3.7, "kinetic_energy_and_motion": "O 74%, Ti 25%; stretches Ti–O"}, {"frequency_cm-1": 491, "symmetry": "Eg", "allowed_in": "Raman", "gruneisen_parameter": 0.84, "slope_cm-1_per_GPa": 3.0, "kinetic_energy_and_motion": "O 97%; stretches Ti–O"}, {"frequency_cm-1": 491, "symmetry": "A2u", "allowed_in": "infrared", "gruneisen_parameter": 0.62, "slope_cm-1_per_GPa": 2.2, "kinetic_energy_and_motion": "Ti 61%, O 38%"}, {"frequency_cm-1": 527, "symmetry": "Eu", "allowed_in": "infrared", "gruneisen_parameter": 2.42, "slope_cm-1_per_GPa": 9.3, "kinetic_energy_and_motion": "O 90%; stretches Ti–O"}, {"frequency_cm-1": 539, "symmetry": "Eg", "allowed_in": "Raman", "gruneisen_parameter": 2.7, "slope_cm-1_per_GPa": 10.6, "kinetic_energy_and_motion": "O 96%; stretches Ti–O"}, {"frequency_cm-1": 560, "symmetry": "A1g", "allowed_in": "Raman", "gruneisen_parameter": 0.92, "slope_cm-1_per_GPa": 3.8, "kinetic_energy_and_motion": "O 83%, Ti 17%; stretches Ti–O"}, {"frequency_cm-1": 603, "symmetry": "A2u", "allowed_in": "infrared", "gruneisen_parameter": 0.94, "slope_cm-1_per_GPa": 4.1, "kinetic_energy_and_motion": "O 82%, Ti 18%; stretches Ti–O"}, {"frequency_cm-1": 676, "symmetry": "A1g", "allowed_in": "Raman", "gruneisen_parameter": 0.63, "slope_cm-1_per_GPa": 3.1, "kinetic_energy_and_motion": "O 98%; stretches Ti–O"}, {"frequency_cm-1": 745, "symmetry": "A2u", "allowed_in": "infrared", "gruneisen_parameter": 1.37, "slope_cm-1_per_GPa": 7.4, "kinetic_energy_and_motion": "O 86%; stretches Ti–O"}, {"frequency_cm-1": 833, "symmetry": "A1g", "allowed_in": "Raman", "gruneisen_parameter": 1.4, "slope_cm-1_per_GPa": 8.5, "kinetic_energy_and_motion": "O 96%; stretches Ti–O"}], "bulk_modulus_GPa": 137, "percent_change_of_axes_for_1_percent_of_volume": {"a": 0.36, "c": 0.28}}, "structure": {"cell": {"a": 5.836, "c": 28.728}, "sites": [["Ba", "6c", 0, 0, 0.1321], ["Ba", "6c", 0, 0, 0.28], ["Zr", "3a", 0, 0, 0], ["Ti", "3b", 0, 0, 0.5], ["Ti", "6c", 0, 0, 0.4076], ["O", "18h", 0.1496, 0.8504, 0.4568], ["O", "18h", 0.1633, 0.8367, 0.6249]], "relaxed_in": "r²SCAN", "starting_structure": "a calculated one from the Open Quantum Materials Database"}, "ground_state": {"method": "r²SCAN", "program": "dft", "energy_above_hull_meV_per_atom": 25, "magnetic_order": "none"}, "notes_on_the_results": {"notes": ["The lowest frequency is too near zero to tell whether the crystal would distort, since for such a vibration a real one under 60 cm⁻¹ can't be told from an imaginary one.", "Its harmonic spectrum, by frozen waves, has a mode of 21i cm⁻¹ at Γ, so the crystal may distort at 0 K, and all of this is for the undistorted structure."]}, "run_times": {"this_property": ["r²SCAN relaxation in a fixed cell, 5 runs (20 atoms, 196 k-points): from 9 s (1 step) to 19 s (6 steps) on 16 vCPUs, summing to 80 s.", "r²SCAN DFPT Γ-point phonons with their ground state, 3 runs (20 atoms, 64 k-points): 37 to 44 s each on 16 vCPUs (AMD EPYC), summing to 2.0 min.", "Together these used 54 vCPU-minutes."]}}